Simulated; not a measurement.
{"material": "LaScO₃/PbSnO₃ on LaScO₃(001)", "family": "junctions of perovskite oxides", "design": {"substrate": "LaScO3", "face": "001", "first": "LaScO3", "second": "PbSnO3"}, "junction": "LaScO₃/PbSnO₃ on LaScO₃(001)", "structure": "perovskite", "substrate": "LaScO₃", "face": "(001)", "method": {"program": "dft", "version": "0.2.0 for most permittivities and relaxations of superlattices", "settings": "PAW at 520 eV. Each layer is relaxed in r²SCAN as a strained bulk crystal. Its band edges are those of a dielectric-dependent hybrid, which is PBE0 with its share of exact exchange set once to the inverse of the layer's electronic permittivity in r²SCAN. r²SCAN adds the shifts from a finer k-mesh and from spin–orbit coupling. The potentials at the atoms of an r²SCAN superlattice line up the two layers, whose middles are held while the interfaces relax, and the barriers are the mean of its two interfaces'."}, "check_against_measurements": {"summary": "The barrier for holes was compared with five measured junctions (Schafranek et al., 2011; Treske et al., 2015; Baniecki et al., 2017; Kim et al., 2019; Hoffmann et al., 2026), which are too few for a verdict. Two of the five are photoemission values that their authors think 0.3 and 0.4 eV too small, and two more junctions were left out since laboratories disagree. Its mean error was 0.58 eV in a value, more than the measured values' mean size of 0.34 eV, and 0.43 eV in a change between two junctions, which beats predicting no change (0.73 eV) only through one of the five. Two barriers calculated as 1.1 eV were measured as 0.16 and 0.30 eV, and one calculated as −0.54 eV as 0.15 eV. HSE06, which hadn't been chosen beforehand, did better on the same five, with 0.37 eV in a value and 0.16 eV in a change. The barrier for electrons did worse than predicting no change, with a mean error of 1.2 eV on six junctions, whose values were derived from valence offsets and gaps, or from tunnelling fits that their authors call underestimates (Kim et al., 2017 and 2019; Cho et al., 2021). Alloys and the gaps are unchecked.", "properties": {"barrier for holes": {"bar": "missed, with too few cases, an error in a change of 0.43 eV, against a bar of 0.35 and 0.73 for predicting no change, and an error in a value of 0.58 eV, against a bar of 0.17", "least_change_taken_as_resolved": "0.75 eV"}}, "failed": {"barrier for electrons": "an error in a change of 0.83 eV, against a bar of 0.13 and 0.27 for predicting no change"}}, "warnings": "An alloy is one small ordered cell, the interfaces are undoped, and the atoms don't vibrate. Whether a layer could be grown, or would relax its strain, separate or take another structure, is untested. Each bulk layer keeps a centre of inversion, so a ferroelectric is calculated unpolarised. The superlattice's free planes can polarise. In five junctions with a titanate, barring their moves in the plane changed the r²SCAN line-up by up to 0.05 eV. Relaxed in the DFT code's r²SCAN, eleven alloys' lattice constants lay from 0.1% below to 0.8% above the interpolated ones, so an alloy's strains can be out by that much. Two B cations in equal amounts are in rock-salt order, whose gap may be far from a random alloy's. The layers share an AO plane at one interface and a BO₂ plane at the other, and the barriers are the mean of the two. Those planes leave no charge even where the cations' valences differ, so any electron gas is left out.", "definitions": "The barrier for electrons is the second layer's conduction edge less the first's, and that for holes is the first's valence edge less the second's. Of the four methods, the last is the result, and the only one that the check against measurements speaks of. The substrate only sets the lattice in the plane. Strain is positive under tension, against a lattice that in an alloy is interpolated linearly between calculated ones.", "barriers_from_the_first_layer_into_the_second_eV": {"r²SCAN": {"electrons": -1.877, "holes": -0.365}, "HSE06": {"electrons": -2.38, "holes": -0.516}, "dielectric-dependent hybrid": {"electrons": -2.462, "holes": -0.686}, "that hybrid with spin–orbit coupling": {"electrons": -2.502, "holes": -0.662}}, "calculated_alignment": "straddling (type I)", "layers": [{"material": "LaScO₃", "is_an_ordered_model_of_an_alloy": false, "strains_along_the_cell_vectors_in_the_plane_percent": [0.0, 0.0], "principal_strains_in_the_plane_percent": [0.0, 0.0], "strain_along_the_growth_percent": -0.12, "mean_bonds_A": {"Sc–O": 2.104}, "mean_B_O_B_angles_degrees": {"in the plane": 149.3, "across the plane": 147.5}, "electronic_permittivity_r2scan": 4.64, "share_of_exact_exchange": 0.216, "orbitals_of_the_edges_r2scan": {"valence": {"O 2p": 0.96, "La 5p": 0.011, "La 5d": 0.019, "La 4f": 0.006}, "conduction": {"O 2p": 0.022, "Sc 3d": 0.63, "La 5d": 0.099, "La 4f": 0.249}}, "gap_eV": {"r²SCAN": 4.437, "HSE06": 5.776, "dielectric-dependent hybrid": 6.172, "that hybrid with spin–orbit coupling": 6.168}, "structure_before_relaxing_A": {"symbols": ["O", "O", "O", "O", "O", "O", "O", "O", "O", "O", "O", "O", "Sc", "Sc", "Sc", "Sc", "La", "La", "La", "La"], "cell": [[5.733, 0.0, 0.0], [0.0, 5.733, 0.0], [0.0, 0.0, 8.107]], "positions": [[1.289925, 1.576575, -0.202692], [4.156425, 1.289925, 0.202692], [1.576575, 4.443075, -0.202692], [4.443075, 4.156425, 0.202692], [0.286626, 0.0, 2.02675], [2.579874, 2.8665, 2.02675], [1.289925, 1.576575, 4.256192], [4.156425, 1.289925, 3.850808], [1.576575, 4.443075, 4.256192], [4.443075, 4.156425, 3.850808], [-0.286626, 0.0, 6.08025], [3.153126, 2.8665, 6.08025], [0.0, 0.0, 0.0], [2.8665, 2.8665, 0.0], [0.0, 0.0, 4.0535], [2.8665, 2.8665, 4.0535], [2.8665, 0.0, 2.02675], [0.0, 2.8665, 2.02675], [2.8665, 0.0, 6.08025], [0.0, 2.8665, 6.08025]]}, "structure_after_relaxing_A": {"symbols": ["O", "O", "O", "O", "O", "O", "O", "O", "O", "O", "O", "O", "Sc", "Sc", "Sc", "Sc", "La", "La", "La", "La"], "cell": [[5.733, 0.0, 0.0], [0.0, 5.733, 0.0], [0.0, 0.0, 8.097501]], "positions": [[1.182107, 1.69116, 7.6738], [4.048607, 1.17534, 0.423701], [1.684393, 4.55766, 7.6738], [4.550893, 4.04184, 0.423701], [0.56364, 0.175148, 2.024375], [2.30286, 3.041648, 2.024375], [1.182107, 1.69116, 4.472452], [4.048607, 1.17534, 3.625049], [1.684393, 4.55766, 4.472452], [4.550893, 4.04184, 3.625049], [5.16936, -0.175148, 6.073126], [3.43014, 2.691352, 6.073126], [0.0, 0.0, -0.0], [2.8665, 2.8665, -0.0], [0.0, 0.0, 4.048751], [2.8665, 2.8665, 4.048751], [2.921745, -0.229547, 2.024375], [-0.055245, 2.636953, 2.024375], [2.811255, 0.229547, 6.073126], [0.055245, 3.096047, 6.073126]]}}, {"material": "PbSnO₃", "is_an_ordered_model_of_an_alloy": false, "strains_along_the_cell_vectors_in_the_plane_percent": [-0.45, -0.45], "principal_strains_in_the_plane_percent": [-0.45, -0.45], "strain_along_the_growth_percent": 0.35, "mean_bonds_A": {"Sn–O": 2.064}, "mean_B_O_B_angles_degrees": {"in the plane": 159.5, "across the plane": 160.3}, "electronic_permittivity_r2scan": 5.58, "share_of_exact_exchange": 0.179, "orbitals_of_the_edges_r2scan": {"valence": {"O 2p": 0.789, "Pb 6s": 0.199}, "conduction": {"O 2s": 0.125, "O 2p": 0.26, "Sn 5s": 0.561, "Pb 6s": 0.046, "Pb 6p": 0.008}}, "gap_eV": {"r²SCAN": 2.195, "HSE06": 2.88, "dielectric-dependent hybrid": 3.024, "that hybrid with spin–orbit coupling": 3.004}, "structure_before_relaxing_A": {"symbols": ["O", "O", "O", "O", "O", "O", "O", "O", "O", "O", "O", "O", "Sn", "Sn", "Sn", "Sn", "Pb", "Pb", "Pb", "Pb"], "cell": [[5.733, 0.0, 0.0], [0.0, 5.733, 0.0], [0.0, 0.0, 8.16614]], "positions": [[1.289925, 1.576575, -0.204165], [4.156425, 1.289925, 0.204165], [1.576575, 4.443075, -0.204165], [4.443075, 4.156425, 0.204165], [0.286634, 0.0, 2.041535], [2.579866, 2.8665, 2.041535], [1.289925, 1.576575, 4.287235], [4.156425, 1.289925, 3.878905], [1.576575, 4.443075, 4.287235], [4.443075, 4.156425, 3.878905], [-0.286634, 0.0, 6.124605], [3.153134, 2.8665, 6.124605], [0.0, 0.0, 0.0], [2.8665, 2.8665, 0.0], [0.0, 0.0, 4.08307], [2.8665, 2.8665, 4.08307], [2.8665, 0.0, 2.041535], [0.0, 2.8665, 2.041535], [2.8665, 0.0, 6.124605], [0.0, 2.8665, 6.124605]]}, "structure_after_relaxing_A": {"symbols": ["O", "O", "O", "O", "O", "O", "O", "O", "O", "O", "O", "O", "Sn", "Sn", "Sn", "Sn", "Pb", "Pb", "Pb", "Pb"], "cell": [[5.733, 0.0, 0.0], [0.0, 5.733, 0.0], [0.0, 0.0, 8.172419]], "positions": [[1.250963, 1.612322, 7.91021], [4.117463, 1.254178, 0.262209], [1.615537, 4.478822, 7.91021], [4.482037, 4.120678, 0.262209], [0.352587, 0.037643, 2.043105], [2.513913, 2.904143, 2.043105], [1.250963, 1.612322, 4.348419], [4.117463, 1.254178, 3.824], [1.615537, 4.478822, 4.348419], [4.482037, 4.120678, 3.824], [5.380413, -0.037643, 6.129314], [3.219087, 2.828857, 6.129314], [0.0, -0.0, -0.0], [2.8665, 2.8665, -0.0], [0.0, -0.0, 4.08621], [2.8665, 2.8665, 4.08621], [2.890001, -0.088829, 2.043105], [-0.023501, 2.777671, 2.043105], [2.842999, 0.088829, 6.129314], [0.023501, 2.955329, 6.129314]]}}], "superlattice": {"thicknesses_A": {"LaScO₃": 22.3, "PbSnO₃": 26.6}, "atoms_held": [1, 3, 6, 8, 11, 14, 17, 20, 23, 26, 29, 31, 34, 36, 39, 42, 45, 48, 51, 53, 56, 59, 63, 66, 70, 73, 76, 79, 82, 85, 89, 92, 95, 98, 102, 105, 108, 111, 115, 118], "structure_before_relaxing_A": {"symbols": ["O", "O", "O", "O", "O", "O", "O", "O", "O", "O", "O", "O", "O", "O", "O", "O", "O", "O", "O", "O", "O", "O", "O", "O", "O", "O", "O", "O", "O", "O", "O", "O", "O", "Sc", "Sc", "Sc", "Sc", "Sc", "Sc", "Sc", "Sc", "Sc", "Sc", "Sc", "La", "La", "La", "La", "La", "La", "La", "La", "La", "La", "La", "O", "O", "O", "O", "O", "O", "O", "O", "O", "O", "O", "O", "O", "O", "O", "O", "O", "O", "O", "O", "O", "O", "O", "O", "O", "O", "O", "O", "O", "O", "O", "O", "O", "O", "O", "O", "O", "O", "O", "Sn", "Sn", "Sn", "Sn", "Sn", "Sn", "Sn", "Sn", "Sn", "Sn", "Sn", "Sn", "Sn", "Pb", "Pb", "Pb", "Pb", "Pb", "Pb", "Pb", "Pb", "Pb", "Pb", "Pb", "Pb", "Pb"], "cell": [[5.733, 0.0, 0.0], [0.0, 5.733, 0.0], [0.0, 0.0, 48.82849]], "positions": [[1.182107, 1.69116, 48.404788], [1.182107, 1.69116, 7.6738], [1.182107, 1.69116, 15.771301], [4.048607, 1.17534, 8.521202], [4.048607, 1.17534, 16.618703], [1.684393, 4.55766, 48.404788], [1.684393, 4.55766, 7.6738], [1.684393, 4.55766, 15.771301], [4.550893, 4.04184, 8.521202], [4.550893, 4.04184, 16.618703], [0.56364, 0.175148, 2.024375], [0.56364, 0.175148, 10.121876], [0.56364, 0.175148, 18.219377], [2.30286, 3.041648, 2.024375], [2.30286, 3.041648, 10.121876], [2.30286, 3.041648, 18.219377], [1.182107, 1.69116, 4.472452], [1.182107, 1.69116, 12.569953], [1.182107, 1.69116, 20.667454], [4.048607, 1.17534, 3.625049], [4.048607, 1.17534, 11.72255], [4.048607, 1.17534, 19.820051], [1.684393, 4.55766, 4.472452], [1.684393, 4.55766, 12.569953], [1.684393, 4.55766, 20.667454], [4.550893, 4.04184, 3.625049], [4.550893, 4.04184, 11.72255], [4.550893, 4.04184, 19.820051], [5.16936, 5.557852, 6.073126], [5.16936, 5.557852, 14.170627], [3.43014, 2.691352, 6.073126], [3.43014, 2.691352, 14.170627], [3.43014, 2.691352, 22.268128], [-0.0, -0.0, -0.0], [-0.0, -0.0, 8.097501], [-0.0, -0.0, 16.195002], [2.8665, 2.8665, 8.097501], [2.8665, 2.8665, 16.195002], [-0.0, -0.0, 4.048751], [-0.0, -0.0, 12.146252], [-0.0, -0.0, 20.243753], [2.8665, 2.8665, 4.048751], [2.8665, 2.8665, 12.146252], [2.8665, 2.8665, 20.243753], [2.921745, 5.503453, 2.024375], [2.921745, 5.503453, 10.121876], [2.921745, 5.503453, 18.219377], [5.677755, 2.636953, 2.024375], [5.677755, 2.636953, 10.121876], [5.677755, 2.636953, 18.219377], [2.811255, 0.229547, 6.073126], [2.811255, 0.229547, 14.170627], [0.055245, 3.096047, 6.073126], [0.055245, 3.096047, 14.170627], [0.055245, 3.096047, 22.268128], [1.250963, 1.612322, 24.049023], [1.250963, 1.612322, 32.221442], [1.250963, 1.612322, 40.393861], [4.117463, 1.254178, 24.573441], [4.117463, 1.254178, 32.74586], [4.117463, 1.254178, 40.918279], [4.117463, 1.254178, 0.262209], [1.615537, 4.478822, 24.049023], [1.615537, 4.478822, 32.221442], [1.615537, 4.478822, 40.393861], [4.482037, 4.120678, 24.573441], [4.482037, 4.120678, 32.74586], [4.482037, 4.120678, 40.918279], [4.482037, 4.120678, 0.262209], [0.352587, 0.037643, 26.354337], [0.352587, 0.037643, 34.526756], [0.352587, 0.037643, 42.699175], [2.513913, 2.904143, 26.354337], [2.513913, 2.904143, 34.526756], [2.513913, 2.904143, 42.699175], [1.250963, 1.612322, 28.659651], [1.250963, 1.612322, 36.83207], [1.250963, 1.612322, 45.004489], [4.117463, 1.254178, 28.135232], [4.117463, 1.254178, 36.307651], [4.117463, 1.254178, 44.48007], [1.615537, 4.478822, 28.659651], [1.615537, 4.478822, 36.83207], [1.615537, 4.478822, 45.004489], [4.482037, 4.120678, 28.135232], [4.482037, 4.120678, 36.307651], [4.482037, 4.120678, 44.48007], [5.380413, 5.695357, 22.268127], [5.380413, 5.695357, 30.440546], [5.380413, 5.695357, 38.612965], [5.380413, 5.695357, 46.785384], [3.219087, 2.828857, 30.440546], [3.219087, 2.828857, 38.612965], [3.219087, 2.828857, 46.785384], [-0.0, -0.0, 24.311232], [-0.0, -0.0, 32.483651], [-0.0, -0.0, 40.65607], [2.8665, 2.8665, 24.311232], [2.8665, 2.8665, 32.483651], [2.8665, 2.8665, 40.65607], [2.8665, 2.8665, -0.0], [-0.0, -0.0, 28.397442], [-0.0, -0.0, 36.569861], [-0.0, -0.0, 44.74228], [2.8665, 2.8665, 28.397442], [2.8665, 2.8665, 36.569861], [2.8665, 2.8665, 44.74228], [2.890001, 5.644171, 26.354337], [2.890001, 5.644171, 34.526756], [2.890001, 5.644171, 42.699175], [5.709499, 2.777671, 26.354337], [5.709499, 2.777671, 34.526756], [5.709499, 2.777671, 42.699175], [2.842999, 0.088829, 22.268127], [2.842999, 0.088829, 30.440546], [2.842999, 0.088829, 38.612965], [2.842999, 0.088829, 46.785384], [0.023501, 2.955329, 30.440546], [0.023501, 2.955329, 38.612965], [0.023501, 2.955329, 46.785384]]}, "structure_after_relaxing_A": {"symbols": ["O", "O", "O", "O", "O", "O", "O", "O", "O", "O", "O", "O", "O", "O", "O", "O", "O", "O", "O", "O", "O", "O", "O", "O", "O", "O", "O", "O", "O", "O", "O", "O", "O", "Sc", "Sc", "Sc", "Sc", "Sc", "Sc", "Sc", "Sc", "Sc", "Sc", "Sc", "La", "La", "La", "La", "La", "La", "La", "La", "La", "La", "La", "O", "O", "O", "O", "O", "O", "O", "O", "O", "O", "O", "O", "O", "O", "O", "O", "O", "O", "O", "O", "O", "O", "O", "O", "O", "O", "O", "O", "O", "O", "O", "O", "O", "O", "O", "O", "O", "O", "O", "Sn", "Sn", "Sn", "Sn", "Sn", "Sn", "Sn", "Sn", "Sn", "Sn", "Sn", "Sn", "Sn", "Pb", "Pb", "Pb", "Pb", "Pb", "Pb", "Pb", "Pb", "Pb", "Pb", "Pb", "Pb", "Pb"], "cell": [[5.733, 0.0, 0.0], [0.0, 5.733, 0.0], [0.0, 0.0, 48.82849]], "positions": [[1.195065, 1.714224, 48.63912], [1.182107, 1.69116, 7.6738], [1.178228, 1.693179, 15.767921], [4.048607, 1.17534, 8.521202], [4.037954, 1.167304, 16.610513], [1.724934, 4.566779, 48.651494], [1.684393, 4.55766, 7.6738], [1.683817, 4.559081, 15.774578], [4.550893, 4.04184, 8.521202], [4.548632, 4.043509, 16.623457], [0.504923, 0.153854, 2.038815], [0.56364, 0.175148, 10.121876], [0.548438, 0.173539, 18.215136], [2.356456, 2.994342, 2.038667], [2.30286, 3.041648, 10.121876], [2.323964, 3.031973, 18.215238], [1.172889, 1.702414, 4.457703], [1.182107, 1.69116, 12.569953], [1.079031, 1.777601, 20.561809], [4.038007, 1.167901, 3.653575], [4.048607, 1.17534, 11.72255], [4.046916, 1.191721, 19.802425], [1.700238, 4.570041, 4.446376], [1.684393, 4.55766, 12.569953], [1.646247, 4.532073, 20.558546], [4.563404, 4.02742, 3.660219], [4.550893, 4.04184, 11.72255], [4.543151, 4.042303, 19.893419], [5.171788, 5.555746, 6.079732], [5.16936, 5.557852, 14.170627], [3.42764, 2.690331, 6.08001], [3.43014, 2.691352, 14.170627], [3.340296, 2.876563, 22.318451], [0.018909, -0.039217, -0.021161], [0.0, 0.0, 8.097501], [-0.007023, 0.004213, 16.194935], [2.8665, 2.8665, 8.097501], [2.869156, 2.862432, 16.19528], [-0.012541, -0.003072, 4.056002], [0.0, 0.0, 12.146252], [0.00029, 0.01712, 20.231088], [2.88152, 2.86941, 4.071198], [2.8665, 2.8665, 12.146252], [2.840525, 2.830712, 20.240094], [2.882982, 5.535557, 2.036779], [2.921745, 5.503453, 10.121876], [2.908926, 5.492341, 18.220765], [5.686114, 2.634926, 2.041649], [5.677755, 2.636953, 10.121876], [5.681726, 2.64967, 18.239267], [2.813135, 0.228104, 6.077225], [2.811255, 0.229547, 14.170627], [0.054012, 3.095102, 6.077264], [0.055245, 3.096047, 14.170627], [0.029458, 3.083905, 22.207477], [1.202645, 1.667224, 23.968875], [1.250963, 1.612322, 32.221442], [1.258914, 1.608284, 40.38188], [4.13817, 1.282558, 24.663713], [4.117463, 1.254178, 32.74586], [4.136191, 1.273177, 40.916427], [4.111005, 1.290201, 0.449487], [1.553931, 4.424518, 23.942606], [1.615537, 4.478822, 32.221442], [1.610273, 4.47625, 40.378464], [4.500041, 4.111798, 24.605728], [4.482037, 4.120678, 32.74586], [4.46987, 4.137296, 40.914812], [4.451479, 4.1204, 0.465558], [0.383059, 0.020752, 26.352391], [0.352587, 0.037643, 34.526756], [0.361191, 0.051579, 42.692478], [2.498121, 2.896478, 26.351378], [2.513913, 2.904143, 34.526756], [2.509975, 2.92738, 42.685536], [1.281003, 1.585731, 28.688586], [1.250963, 1.612322, 36.83207], [1.28313, 1.608901, 44.987272], [4.135374, 1.273998, 28.120446], [4.117463, 1.254178, 36.307651], [4.17813, 1.32103, 44.426413], [1.591913, 4.457418, 28.679795], [1.615537, 4.478822, 36.83207], [1.623273, 4.4831, 44.989745], [4.447566, 4.159348, 28.114595], [4.482037, 4.120678, 36.307651], [4.433126, 4.175819, 44.434407], [5.348887, 5.602828, 22.316342], [5.379834, 5.700139, 30.440034], [5.380413, 5.695357, 38.612965], [5.433743, 5.878882, 46.750524], [3.223163, 2.830736, 30.439214], [3.219087, 2.828857, 38.612965], [3.204288, 2.989279, 46.785944], [-0.007365, 0.025931, 24.323096], [0.0, 0.0, 32.483651], [0.004316, 0.001619, 40.653264], [2.872511, 2.862983, 24.315661], [2.8665, 2.8665, 32.483651], [2.864656, 2.869091, 40.652255], [2.861335, 2.855875, -0.000924], [0.009108, 0.005304, 28.398368], [0.0, 0.0, 36.569861], [-0.002856, -0.014234, 44.729265], [2.860081, 2.870744, 28.396759], [2.8665, 2.8665, 36.569861], [2.879747, 2.859087, 44.722211], [2.92808, 5.667535, 26.392295], [2.890001, 5.644171, 34.526756], [2.904144, 5.631047, 42.691063], [5.686802, 2.812919, 26.350341], [5.709499, 2.777671, 34.526756], [5.695002, 2.76282, 42.684043], [2.810437, 0.042471, 22.185201], [2.840721, 0.087444, 30.447223], [2.842999, 0.088829, 38.612965], [2.817249, -0.117655, 46.766417], [0.030789, 2.951076, 30.451755], [0.023501, 2.955329, 38.612965], [0.055911, 2.690445, 46.765144]]}}, "run_times": ["r²SCAN relaxation of a strained layer in the DFT code, 4 runs (20 atoms): 34 to 60 s each on 16 vCPUs (AMD EPYC, Intel Xeon).", "r²SCAN bands and permittivity of a strained layer in the DFT code, 2 runs (20 atoms): 61 to 98 s each on 16 vCPUs (AMD EPYC, Intel Xeon).", "r²SCAN, HSE06, dielectric-dependent hybrid and spin–orbit levels of a strained layer in the DFT code, 2 runs (20 atoms): 133 to 168 s each on 16 vCPUs (AMD EPYC, Intel Xeon).", "r²SCAN relaxation of the superlattice (120 atoms): 224 s on 16 vCPUs (AMD EPYC)."]}